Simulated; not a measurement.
{"film": "amorphous In–Ga–Zn oxide (In:Ga:Zn = 2:1:1)", "defect": "a doubly ionised oxygen vacancy", "series": "Oxygen vacancies in whole cells of amorphous In–Ga–Zn oxides, from film to film", "method": "Plane-wave PAW DFT in our DFT code, at the one k-point (¼, ¼, ¼) and at the film's own fixed lattice. r²SCAN found the structures, with the middle of a smooth cutoff at 330 eV in the searches and then at 540 eV. HSE06, DD-PBE0 and HISS are single points at those structures, at 510 eV. DD-PBE0 has 1/ε∞ = 0.267 of exact exchange, by the film's calculated ε∞, and HISS is a double range-separated hybrid. An even number of electrons was relaxed without spin, and then tested for a lower magnetic state in r²SCAN, but not in the hybrids. \"HSE06, relaxed\" has each structure converged again in HSE06. The search alone was at the k-point (½, ½, ½). A site is named by the metals about its O in the perfect film. A vacancy's site is the O's place that is left over when all O are matched to those by the least movement. The vacancy was relaxed at every O, and again with each near O halfway into it. Further starts came from a learned potential, which relaxed nine hard shakes at every O, and annealed the 16 lowest sites for 16 ps at up to 900 K. The neutral vacancy was relaxed at every O and about the lowest ionised forms, with metals drawn together, but had no anneal of its own, which may raise the level. A neutral form counts only if it keeps its electrons, though one that gives them to the conduction band may lie lower. A minimum or a hop wasn't kept if its atoms that move over 0.5 Å (16 or more, for a neutral form) form a chain across the cell, and so join their own images. A glass can relax for good when it's disturbed. So at low or limiting minima the defect was undone and the film relaxed, and any gain of over 0.05 eV was added back there, and at each minimum that is nearer to that film than to the first. That test can miss a gain, so a low site may still owe some of its depth to one. It can also find a gain that a form hadn't taken, which puts that form too high. A vacancy's O was put back in its own place and in other holes, 24 of them for the lowest sites. A minimum's chain across the cell was counted from the first film. But once the search had ended, up to two refused minima of charge +2 were tested further, if they lay over 0.05 eV under the lowest and had no chain as counted from a film that had relaxed for good. Each was kept if it stayed that low after more tests for a gain, and also after allowing for its change against plain vacancies in a cell four times as large. A gain that those tests found was also added back at any kept minimum that is nearer to its film than to every earlier one. The table's energies are r²SCAN single points at 540 eV on the search's structures. An O's lowest minimum may also be one that the search for hops came upon, and the low sites were searched hardest. The cell's lowest were relaxed again at 540 eV. A linear fit of ours, of the hybrids' energies to interatomic distances, then picked any further minima of charge +2 that a hybrid might put under the lowest, and up to three of those were converged too. One was passed over if it lay in another relaxed film, or if its own or a neighbour's undoing showed a gain in r²SCAN, or by that fit one of over half its depth in a hybrid. No value is the fit's. A formation energy has the Fermi level at the same method's conduction edge, with the atoms at rest, counts O from ½O₂ and H from ½H₂, and has Kumagai and Oba's correction for a charge's images, as the mean over the cell's converged structures at that charge. The level is the Fermi level at which the lowest forms that were found at the two charges tie, wherever they lie in the cell. It's counted from that edge, so one in the gap is negative. Lengths, charges and harmonic wavenumbers are r²SCAN's. In, Ga and Zn count as bonded to O within 2.65, 2.35 and 2.5 Å, and to H within 2.45, 2.2 and 2.25. A bond to O is broken or made if it passes that by 0.15 Å on both sides.", "film's_making": "The film is modelled by 8 cubic, periodic and stoichiometric cells of 171 atoms, with no surface and no hydrogen of their own. A learned potential cooled each from a melt, at 10 K/ps from 1,900 to 700 K, at no pressure. r²SCAN relaxed the cells to zero pressure, though a cube keeps a shear stress of about 1 GPa, and aged them: it put a vacancy (neutral, and +2) or a proton at each O, or a hydride beside each metal atom, relaxed, undid that and relaxed again, and kept any form that was over 0.04 eV lower with no O–O or metal–metal bond. A wider search can still find lower ones. A sputtered or ALD film isn't made so, and its structure may differ.", "known_errors": "In six cells of different compositions, r²SCAN's search for the ionised vacancy went on with more starts at every O, about 65% more hops and a longer anneal at 1,000 K, which lowered the lowest site in two, by 0.05 and 0.15 eV (2 and 10% of the long-range barrier). None of those cells was of lowered density. A minimum that is nearer to several relaxed films than to the first takes the greatest of their gains, which may be too much. At the search's own sites every method takes r²SCAN's gain, which the lowest has in about a third of the cells. Some of a site's depth in a hybrid may be a gain of the film's that r²SCAN lacks. The remaining tests were of defects at single sites in such films. Forms in five compositions were relaxed again in cells eight times as large, in r²SCAN at the lower cutoff and with no new search. Some bare vacancies then gave their electrons to the band, and fell by 0.4 to 1.5 eV (30% of r²SCAN's gap or more), so the small cell can hold forms that a film wouldn't. They were all three neutral ones whose filled level lay within 0.3 eV of the conduction edge, three of 13 from there to 0.7, and seven of nine at +1 within 0.6, but none of 13 deeper forms. With electrons kept at the defect, 39 levels moved by 0.05 eV (root mean square; 4% of that gap), and 81 formation energies by 0.06, but 20 others, in which more than five atoms move over 0.5 Å, by 0.18 (15%). At the same structures, 16 r²SCAN levels differed in VASP by 0.04 eV, and 40 formation energies by 0.07 (root mean squares; 3 and 5% of the gap). From each method's conduction edge, 29 levels lay on average 0.57 eV higher in r²SCAN than in the RPA with G₀W₀'s edge, and 0.40 higher in HSE06 (19 and 14% of G₀W₀'s gap). DD-PBE0's and HISS's differed from the RPA's by 2 and 5% of it (root mean squares), though their gaps are 17% wider.", "lab_check": "We found no measured thermodynamic level or formation energy of this defect in an amorphous film, so those and their trends with composition are unchecked. In crystalline ZnO, each method makes the vacancy deep, with no stable +1 charge, as is observed. Its filled level's depth there was 32% (1.0 eV) less than its absorption peak's energy in HSE06, which misses our bar of 0.8 eV, and 9 to 11% less in DD-PBE0 and HISS. With no bar set, 53 neutral vacancies' filled levels in amorphous InGaZnO₄ were compared with the mean optical depths of states in two sorts of transistor, which were put down to vacancies only by comparison with DFT. On average HSE06's were 17 and 31% too shallow, DD-PBE0's 36 and 13% too deep, and HISS's within 15%. HSE06's gap of amorphous InGaZnO₄ is 21% under measured ones, and DD-PBE0's and HISS's are 8 to 9% over.", "cell": {"name": "cell 2", "atoms": "In36 Ga18 Zn18 O99", "side_Å": 13.01, "film's_density_g/cm³": 6.1, "defects_per_cm³": "5e+20"}, "table_in_r²SCAN": {"columns": "the O that was taken out and its metals; after a plain relaxation, the O whose place is vacant, the furthest move of an atom in Å and the energy; and the energy of the lowest minimum that was found with the first O's place vacant. Energies are in eV, over the table's lowest.", "rows": ["72 In3Zn 72 0.8 1.76 1.73", "73 In3 73 1.4 1.79 1.71", "74 In2Ga 74 1.2 1.67 1.64", "75 GaZn2 75 0.6 2.85 2.85", "76 In3 76 0.7 1.46 1.06", "79 In2GaZn 79 0.9 1.44 1.44", "80 In2Zn 98 1.8 1.57 none", "81 InZn3 81 0.6 1.80 1.05", "82 In3Ga 82 0.5 2.21 2.21", "83 InGa2Zn 115 3.0 1.83 none", "84 In2Zn2 84 0.6 1.65 1.41", "85 In2Zn 85 1.0 2.02 2.02", "86 In3Zn 109 2.0 0.58 1.42", "87 InGaZn 87 0.6 1.65 1.57", "88 In2Ga 88 1.1 2.70 2.52", "89 InGa2 89 0.9 1.82 1.82", "90 In3Ga 90 0.6 3.21 3.21", "91 In3 91 0.6 2.03 2.03", "92 In3Ga 165 2.1 1.05 1.20", "93 GaZn2 93 1.0 0.85 0.34", "94 InGaZn 94 1.1 3.52 3.52", "95 In2Zn2 95 0.5 1.91 1.91", "96 In2GaZn 96 1.0 1.67 1.67", "97 InGaZn2 97 1.1 0.89 0.00", "98 In2Zn 98 1.0 0.76 0.76", "99 In3Ga 99 0.3 1.73 1.73", "100 In3Zn 100 1.3 1.96 1.96", "101 InGaZn 101 0.8 2.09 2.09", "102 In2Zn 102 0.5 2.20 1.44", "103 InGaZn 103 0.7 2.74 2.10", "104 In3Zn 104 1.1 1.94 1.94", "105 InGaZn 105 0.6 2.44 2.44", "106 InGaZn 106 0.9 1.58 1.34", "107 In3Zn 107 0.7 2.44 2.44", "108 In2GaZn 124 2.8 2.14 none", "109 In3Zn 109 1.0 0.64 0.43", "110 In2GaZn 110 1.2 1.76 1.76", "111 In2Zn 111 0.6 1.32 0.78", "112 InGaZn2 112 0.7 2.28 2.28", "113 In3Ga 113 1.0 2.35 2.35", "114 In3Ga 114 0.8 1.48 1.41", "115 In2GaZn 115 0.9 1.83 1.83", "116 InGaZn 116 0.6 1.76 1.76", "117 InGaZn 117 1.0 2.63 2.63", "118 In3Ga 118 0.7 0.45 0.45", "119 In4 119 0.8 1.83 1.83", "120 Ga2Zn2 120 0.7 1.55 0.21", "121 In3Ga 138 2.1 0.53 none", "122 InGaZn 122 1.3 0.84 0.84", "123 In2Zn 109 1.8 0.64 0.95", "124 In2Zn 124 0.8 2.14 1.56", "125 In3Ga 97 1.6 1.39 1.71", "126 In2GaZn 126 1.1 0.87 0.87", "127 Ga3 147 1.6 0.48 1.03", "128 In3Ga 128 1.1 3.05 2.57", "129 In2Zn2 109 1.7 0.58 0.97", "130 In2Zn2 130 0.7 0.46 0.14", "131 In2GaZn 131 1.0 2.07 1.87", "132 In2Ga2 143 1.6 0.73 0.87", "133 In3Zn 133 2.2 2.11 2.11", "134 In3Zn 134 1.7 1.40 1.40", "135 InGa2 135 1.8 2.45 2.45", "136 InGaZn 136 0.7 0.85 0.41", "137 In3Ga 137 0.8 1.13 1.13", "138 InGa2Zn 138 1.1 0.53 0.43", "139 InGa2Zn 118 2.5 0.45 none", "140 InGaZn 140 1.3 2.56 2.47", "141 In3Zn 141 0.6 2.15 2.15", "142 In3Zn 142 1.2 1.86 1.86", "143 In2GaZn 143 1.1 0.73 0.17", "144 In2Zn 144 1.1 1.06 0.32", "145 InGa2 147 1.5 0.62 3.18", "146 In2Ga2 146 0.5 1.84 1.61", "147 In2Ga 147 0.6 0.87 0.34", "149 InGa2 149 1.0 1.80 1.80", "150 In3Zn 150 1.3 0.81 0.81", "151 In3Zn 143 1.6 1.25 none", "152 InGa2 152 0.9 2.36 2.36", "153 In2Zn2 153 0.8 1.67 1.43", "154 In4 154 0.5 1.99 1.99", "155 In2GaZn 155 0.7 1.48 1.34", "156 In2GaZn 156 0.6 2.58 2.57", "157 InGaZn 130 2.4 0.27 none", "158 In3Zn 158 1.1 0.75 0.55", "160 InGaZn 160 0.8 0.76 0.52", "161 In3 161 0.7 1.80 1.80", "162 In2Ga 162 1.0 1.97 1.92", "163 InGa2 163 0.9 1.16 0.79", "164 InZn2 164 0.8 1.12 1.12", "165 In3Ga 165 0.8 1.05 0.65", "166 In2Ga 138 3.2 0.53 none", "167 In2GaZn 167 0.9 2.17 2.17", "168 In2Ga 168 1.2 1.27 1.27", "169 In3Zn 169 1.4 3.33 3.27", "170 In3Ga 170 0.6 1.43 1.43"], "after_a_plain_relaxation": {"mean_eV": 1.6, "standard_deviation_eV": 0.73, "mean_by_metals_eV": {"InGa2Zn": "0.94 at 3 sites", "In2Zn2": "1.25 at 5 sites", "In2Zn": "1.46 at 8 sites", "In2Ga": "1.50 at 6 sites", "In3Ga": "1.62 at 13 sites", "In3Zn": "1.64 at 14 sites", "InGa2": "1.70 at 6 sites", "In2GaZn": "1.72 at 14 sites", "In3": "1.77 at 4 sites", "InGaZn": "1.82 at 13 sites"}}}, "O_whose_plain_relaxation_failed_or_spanned_the_cell": {"In2Ga": 1}, "cell's_gap_eV": {"r²SCAN": 1.25, "HSE06": 2.3, "DD-PBE0": 3.16, "HISS": 3.23, "HSE06, relaxed": 2.42}, "lowest_at_charge_+2": [{"site": "O 97 (InGaZn2)", "its_metals_in_the_perfect_film_(and_how_many_O_each_has)": "Ga at 1.84 Å (4 O), Zn at 2.01 Å (4 O), Zn at 2.17 Å (5 O), In at 2.33 Å (6 O)", "film's_change": {"furthest_move": "Ga by 2.46 Å", "move_over_0.5_Å": "3 Ga, 21 O, 4 In and 5 Zn", "bonds_broken": "8 In–O, 2 Ga–O and 7 Zn–O", "bonds_made": "8 In–O, 5 Ga–O and 4 Zn–O"}, "atoms_within_3.5_Å_xyz": "Zn 0.05 -1.03 1.35; O 0.70 -1.59 -0.33; O -1.78 0.88 -0.01; In -0.46 2.11 -0.92; In 2.17 -0.23 -1.06; Zn -2.16 -0.83 -0.93; O 2.27 0.46 1.00; O 0.87 1.14 -2.15; O -1.32 -0.47 2.59; O -1.10 -1.17 -2.61; O 1.07 3.05 0.12; In 0.44 -2.54 -2.28; O -2.66 -2.14 0.52; O 0.36 2.10 2.72", "notes": ["The site and the change that are given are counted from the first film, by which this form spans the cell. It lies nearer to a film that has itself relaxed, in which it's the vacancy of an O on InGaZn2, 3.1 Å from that site, and moves 4 atoms by over 0.5 Å. It was kept after the search had ended, so no hop from it or neutral form about it was tried, and the barrier and D take the search's way across, which wasn't sought in its own film.", "In r²SCAN at the search's settings it lies 0.13 eV (10% of the long-range barrier) under the lowest site that the search kept. Relaxed again in a cell four times as large, where its form may change, it falls by 0.24 eV (20%) against plain vacancies, which isn't included.", "Its own film has gained 1.24 eV in the search's r²SCAN, and at the higher cutoffs 1.24 eV in r²SCAN, 1.19 eV in HSE06, 1.16 eV in DD-PBE0 and 1.05 eV in HISS. Each method had its own gain added back, with HSE06's for relaxed HSE06. A further 0.03 eV was added in every method, for a lower film that its own or another minimum's test found. For D that gain is a free energy, with both films' vibrations, and is never under zero. The search's own sites lack those corrections, so their shares of the time don't quite compare, and for D at the edge the neutral form has the vibrations of the lowest of them."]}, {"site": "O 130 (In2Zn2)", "its_metals_in_the_perfect_film_(and_how_many_O_each_has)": "Zn at 1.94 Å (4 O), Zn at 2.07 Å (5 O), In at 2.17 Å (6 O), In at 2.25 Å (6 O)", "film's_change": {"furthest_move": "O by 1.99 Å", "move_over_0.5_Å": "9 O, 5 Zn, 2 Ga and 3 In", "bonds_broken": "5 In–O, 2 Ga–O and 6 Zn–O", "bonds_made": "6 In–O, 3 Ga–O and 5 Zn–O"}, "atoms_within_3.5_Å_xyz": "O -0.77 1.86 0.54; Zn 2.04 -1.00 -0.31; In -0.81 -0.32 -2.19; O 0.58 -1.87 -1.71; O 0.88 0.83 -2.31; In 1.12 2.26 -0.86; O 1.08 -2.33 0.71; O 2.58 0.88 0.07; Zn -1.69 0.95 1.96; O -1.92 -1.80 -1.02; Ga -0.41 -2.90 -0.32; In 0.32 -1.83 2.52; O -0.57 -0.08 3.12; O 2.11 -0.51 2.52; O -2.34 1.06 -2.14; O -1.48 -2.79 1.39; In 2.30 1.56 2.07", "formation_energy_eV": {"r²SCAN": 1.68, "HSE06": 1.93, "DD-PBE0": 2.72, "HSE06, relaxed": 2.02}, "notes": ["Here or in a minimum beside it the film itself has relaxed for good, for which 0.40 eV, from the search, was added to every method's energy."]}], "lowest_at_charge_0,_from_219_starts": [{"site": "O 85 (In2Zn)", "trapped_electrons": {"of_the_highest_filled_level": "In with 4 O has 23% (and gains 0.69 e), In with 4 O has 14% (and gains 0.39 e)", "closest_of_those_metals": "In–In at 2.84 Å, against 3.39 in the perfect film"}, "film's_change": {"furthest_move": "Zn by 0.69 Å", "move_over_0.5_Å": "1 Zn"}, "formation_energy_eV": {"r²SCAN": 2.83, "HSE06": 2.58, "DD-PBE0": 2.61, "HISS": 2.88, "HSE06, relaxed": 2.59}}, {"site": "O 157 (InGaZn)", "trapped_electrons": {"of_the_highest_filled_level": "Ga with 3 O has 16% (and gains 0.60 e), In with 4 O has 15% (and gains 0.57 e)", "closest_of_those_metals": "Ga–In at 2.56 Å, against 3.03 in the perfect film"}, "film's_change": {"furthest_move": "Zn by 0.44 Å"}, "formation_energy_eV": {"r²SCAN": 3.02, "HSE06": 2.85, "DD-PBE0": 2.89, "HISS": 3.23, "HSE06, relaxed": 2.84}}], "level_(+2/0)_from_the_conduction_edge_eV": {"r²SCAN": 0.64, "HSE06": 0.47, "DD-PBE0": 0.11, "HISS": 0.16, "HSE06, relaxed": 0.42}, "methods_agree_on_its_sign": true, "notes": ["The defect was undone at 50 minima of charge +2, and gains of up to 1.27 eV were added back at 82 of all 489.", "In the search's r²SCAN a refused minimum lay 0.05 eV (4% of the long-range barrier) under the lowest site, in a film that had relaxed for good, with the gain that was then known added back. It wasn't kept, as its own or a neighbouring minimum's test found a still lower film, though it may not have taken all that gain.", "After those tests another refused minimum of that sort lay 0.12 eV (10% of the long-range barrier) under the lowest that is kept, in the search's r²SCAN. It didn't have the full tests, which most such minima fail."], "run_times": ["rough r²SCAN relaxations of a search, in our DFT code, 122 runs (170 atoms): 128 to 3,274 s each on 4 vCPUs (AMD EPYC, Intel Xeon).", "relaxations with a learned potential, and not DFT, 2 runs (170 atoms): 84 to 100 s each on one shared H100.", "anneals by molecular dynamics, and relaxations with a learned potential, and not DFT, 2 runs (170 atoms): 178 to 222 s each on one shared H100.", "r²SCAN single points at the search's sites, with the search for lower states, in our DFT code, 6 runs (170 atoms): 2,480 to 6,984 s each on 8 vCPUs (AMD EPYC, Intel Xeon).", "r²SCAN single points at the search's sites, with the search for lower states, in our DFT code (170 atoms): 11 s on one H100.", "r²SCAN relaxation and single point, in our DFT code, 12 runs (170 to 171 atoms): 160 to 935 s each on 8 vCPUs (AMD EPYC, Intel Xeon).", "single points in HSE06, DD-PBE0, HISS, with the search for lower states, in our DFT code, 13 runs (170 atoms): 694 to 3,232 s each on 16 vCPUs (AMD EPYC, Intel Xeon).", "HSE06 relaxation and single point, in our DFT code, 5 runs (170 atoms): 381 to 794 s each on 16 vCPUs (AMD EPYC, Intel Xeon).", "single points in HSE06, DD-PBE0, HISS, with the search for lower states, in our DFT code, 8 runs (170 to 171 atoms): 40 to 54 s each on one H100.", "HSE06 relaxation and single point, in our DFT code (171 atoms): 21 s on one H200.", "rough r²SCAN relaxations of a search, in our DFT code (171 atoms): 37 s on 8 vCPUs (AMD EPYC).", "single points in r²SCAN, HSE06, DD-PBE0, HISS, with the search for lower states, in our DFT code (171 atoms): 126 s on one H200.", "single points in HSE06, with the search for lower states, in our DFT code (171 atoms): 46 s on one H200.", "HSE06 relaxation and single point, in our DFT code, 5 runs (170 atoms): 23 to 35 s each on one H100.", "the whole cell's rough r²SCAN force constants, by finite differences, in our DFT code, 11 runs (170 to 171 atoms): 128 to 165 s each on one H100.", "the whole cell's rough r²SCAN force constants, by finite differences, in our DFT code, 8 runs (170 atoms): 6,495 to 11,396 s each on 4 vCPUs (AMD EPYC, Intel Xeon).", "r²SCAN saddle search and single point, in our DFT code, 9 runs (170 atoms): 202 to 744 s each on 8 vCPUs (AMD EPYC, Intel Xeon).", "HSE06 saddle search and single point, in our DFT code, 5 runs (170 atoms): 724 to 3,224 s each on 16 vCPUs (AMD EPYC, Intel Xeon).", "HSE06 saddle search and single point, in our DFT code, 3 runs (170 atoms): 29 to 32 s each on one H100.", "the molecule O₂ in each method, in our DFT code (2 atoms): 291 s on 8 vCPUs (AMD EPYC)."]}